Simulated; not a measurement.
{"formula": "Tl3Er3PaS8", "space_group": "R-3m", "property": "magnetic ground state among collinear orders", "method": {"name": "r²SCAN+rVV10", "program": "our DFT code", "known_error": "On compounds of Ce, Yb and the actinides in our tests, it told rightly whether a magnet has a net moment or is an antiferromagnet in 29 of 41, and gave moments to 30 of 43 that have no magnetic order. Its competing phases and elements may have used any of our builds. Put on one zero, their energies agreed within 0.13 meV per atom in nine of ten, but about one magnetic run in fifty ended in another state."}, "notes": ["The moments are spins alone, and a site's is that within a sphere whose radius is about 0.4 of its atom's shortest bond.", "The values with spin–orbit coupling rest on a further run, with no atom moved and the spins started along c. All the others leave it out. That run, and the one without it on the same k-points, are VASP's in r²SCAN, since our DFT code can't add it with our PAW files that hold 4f electrons in the core. VASP's hold them there too.", "Few compounds of Pa have been made, so a missing competing phase is likelier than usual.", "Er is calculated as trivalent, with its 4f electrons held in the core, so their moment and levels are left out. Its PAW file is pslibrary's, regenerated with an added f projector that was set by agreement with VASP.", "A partly filled 5f shell has several states in r²SCAN, and a calculation can end in one that is up to 0.1 eV per atom above the lowest, with another gap and another ranking of the magnetic orders.", "The moments on protactinium are the spins alone, without the orbital moment, which opposes the spin and is usually as large or larger. The real moments on protactinium, and their order, may be quite different, or they may vanish.", "r²SCAN puts the filled 5f levels of protactinium too high and the empty ones too low, so the real gap may be much wider than r²SCAN's.", "With spin–orbit coupling a gap in r²SCAN+rVV10 is usually too narrow, so it needn't be nearer the real one than the gap without.", "The ground state's values with spin–orbit coupling are our DFT code's without it, plus the changes that VASP finds in r²SCAN, since our DFT code can't add it with our PAW files that hold 4f electrons in the core.", "The nearest spins form triangles, whose three spins can't all be opposed. So a non-collinear order, which this search leaves out, may be lower."], "caution": "Some of these results are doubtful; see the notes after them.", "structure": {"cell": {"a": 7.925, "c": 22.419}, "sites": [["Tl", "9d", 0.5, 0, 0.5], ["Er", "9e", 0.5, 0, 0], ["Pa", "3a", 0, 0, 0], ["S", "6c", 0, 0, 0.2681], ["S", "18h", 0.1676, 0.8324, 0.0658]], "relaxed_in": "r²SCAN+rVV10", "starting_structure": "a calculated one from the Alexandria database"}, "values": {"magnetic_order_without_4f_moments": "antiferromagnetic", "kind_of_order_is_decided_in_this_method": false, "net_moment_without_4f_moments_μB_per_formula_unit": 0.0, "site_moments_without_4f_moments_μB": {"Pa": [0.89, -0.89]}, "with_spin_orbit": {"sizes_of_spin_moments_without_4f_moments_μB": {"Pa": 0.85}, "net_spin_moment_without_4f_moments_μB_per_formula_unit": 0.06}, "without_it_on_the_same_k_points": {"sizes_of_spin_moments_without_4f_moments_μB": {"Pa": 0.91}, "net_spin_moment_without_4f_moments_μB_per_formula_unit": 0.0}, "list_of_orders": [{"order": "spins opposed in 2/3 of the Pa–Pa pairs at 7.93 Å and 2/3 at 8.76 Å", "energy_meV_per_magnetic_atom": -282}, {"order": "the ground state's order (spins opposed in 2/3 of the Pa–Pa pairs at 7.93 Å and 1/3 at 8.76 Å)", "energy_meV_per_magnetic_atom": -282}, {"order": "parallel spins", "energy_meV_per_magnetic_atom": 0}, {"order": "spins opposed in none of the Pa–Pa pairs at 7.93 Å and all at 8.76 Å", "energy_meV_per_magnetic_atom": 1.8}]}, "ground_state": {"method": "r²SCAN+rVV10", "program": "our DFT code", "energy_above_hull_meV_per_atom": 32}, "notes_on_the_results": {"notes": ["By their coarse meshes of k-points, the list's energies can be several meV off.", "The magnetic order is undecided, since the lowest states are too close to rank with confidence. One of them has a net moment of 1.0 μB per formula unit, and the values are for another. Spins are opposed in 2/3 of the Pa–Pa pairs at 7.93 Å and in 1/3 at 8.76 Å. The spins form alternating (101) layers, 6.6 Å apart. With its spins parallel, the net moment is 1.00 μB per formula unit, which counts the spin outside the spheres too.", "This is the lowest state found from five collinear starts. The list's distances and energies, per Pa, are from rougher runs with fewer k-points, on the structure relaxed from parallel spins. With the full k-points, and relaxed only where that promised a gain, this state lies 0.5 meV per Pa below parallel spins. Relaxing this order promised next to no gain, so its structure is the one to which the parallel start relaxed. The list leaves out the state without moments, which lies at +138. In the list, the state at +1.8 is a metal.", "The list's differences are far larger than the final runs', so its states probably have other fillings of the orbitals, and those differences aren't couplings of the spins.", "The ground state's band edges weren't searched for again with spin–orbit coupling, so its gap with that may be too wide."]}}